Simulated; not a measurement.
{"material": "amorphous As₁₈P₉Se₅₂Te₂₁", "family": "infrared chalcogenide glasses", "design": {"base": "Se", "second": "As", "second_percent": 18, "third": "Te", "third_percent": 21, "fourth": "P", "fourth_percent": 9}, "nominal_atomic_percent": {"As": 18.0, "P": 9.0, "Se": 52.0, "Te": 21.0}, "method": "A learned potential (a NEP) cooled 6 melts of about 100 atoms (starting temperature 1200 K) at 0.7 K/ps, under 0.3 GPa, and another, PET-MAD, annealed them. r²SCAN+rVV10 then relaxed each glass's atoms and volume at 0 K. The melts were cooled under a load, which was chosen to bring six trial glasses near their measured densities. So fast a quench leaves more disorder than a real glass has, and the composition may really crystallise or unmix. The cells were relaxed in r²SCAN+rVV10 at one k-point, without spin, first by VASP and then more tightly by our DFT code, which moved a cell's atoms by up to 0.21 Å. The density, the neighbours, the spectrum and HSE06's levels are our DFT code's, of the cells as it left them. The moduli, the formation energy and any dielectric constant are VASP's, of the cells as VASP had left them. A cell counts as relaxed if no force is over 0.15 eV/Å. A learned potential proposes how the ions follow a strain or a field, and directions in which it slides are pinned. That can leave one cell's modulus a fifth too high. The moduli are Voigt's averages, an upper bound. Neighbours are counted within 0.4 Å of the sum of their covalent radii but not across four-membered rings, and their means are over the atoms. The mean bond length averages each kind of bond's median. The formation energy is from the elements' crystals and molecules, whose runs had their own cutoff and k-meshes, with no correction. The electrons' responses are plain r²SCAN's. The spectrum is our DFT code's, of independent electrons on a 2×2×2 mesh, with the empty bands raised by HSE06's shift. Tauc's line is fitted where α is 100,000 to 400,000 per cm. The index is at 1550 nm, from that spectrum alone. The index leaves out the defects' absorption, below the Tauc gap or under 0.25 eV in r²SCAN. From that cut up to the foot of the range of Tauc's fit, or to 0.2 eV above the cut if that is higher, ε₂ is capped by a curve of Tauc's form, (1 − cut/E)², which is scaled to meet the spectrum there, so that ε₂ falls to zero with no step. That shape is a choice. The index's standard error holds the cut and the cap still. A nearly gapless cell's index can be a fifth from the others'. The gap between a cell's HSE06 levels is left out where its gap at Γ in r²SCAN+rVV10 is under 0.25 eV, as such a cell may have a lower state with spin. In plain r²SCAN the mean gap of the cells whose HSE06 gaps are given is 0.58 eV at Γ, but 0.49 eV on the spectrum's mesh, so a gap at Γ can overstate a cell's band gap.", "check_against_measurements": {"summary": "Against measurements on chalcogenide films and glasses, this method's mean error, and its root-mean-square error in a change, were: density 3% low and 4% (32 cases, and 1 with no value); Young's modulus 14% low and 20% (32 cases); index 7% high and 11% (18 cases); dielectric constant κ 4% high and 24% (8 cases, and 2 with no value); Tauc gap 22% low and 29% (27 cases). Over amorphous materials of all sorts, they were 1% high and 2% for 50 bond lengths, and 1% high and 13% for 53 coordination numbers. Between like materials the Tauc gap did no better than predicting no change. There were too few cases to judge dielectric constant κ. No formation energy or thermal conductivity was compared. The check didn't have the cap on the spectrum, or our DFT code's relaxation, spectra and levels, so the errors with those are untested.", "properties": {"density": {"bar": "met", "least_change_taken_as_resolved": "10%"}, "Young's modulus": {"bar": "missed, with an error in a change of 20%, against a bar of 13% and 44% for predicting no change", "least_change_taken_as_resolved": "22%"}, "refractive index": {"bar": "missed, with an error in a change of 11%, against a bar of 3.5% and 22% for predicting no change", "least_change_taken_as_resolved": "13%"}, "mean bond length": {"bar": "missed, with an error in a change of 2.7% among films, against a bar of 2% and 22% for predicting no change", "least_change_taken_as_resolved": "4%"}, "mean coordination number": {"bar": "missed, with an error in a change of 13% (15% among films), against a bar of 10% and 69% for predicting no change", "least_change_taken_as_resolved": "17%"}}, "failed": {"Tauc gap, between like materials": "an error in a change of 29%, against a bar of 9% and 24% for predicting no change"}}, "density_g_per_cm3": {"mean": 4.596, "standard_error": 0.026, "cells": 6}, "youngs_modulus_gpa": null, "refractive_index": null, "static_dielectric_constant": {"mean": 13.018, "standard_error": 0.32, "cells": 2}, "tauc_gap_ev": {"mean": 1.248, "standard_error": 0.04, "cells": 6}, "mean_coordination": {"mean": 2.3, "standard_error": 0.01, "cells": 6}, "mean_bond_length_angstrom": {"mean": 2.458, "standard_error": 0.002, "cells": 6}, "formation_energy_ev_per_atom": {"mean": 0.02, "standard_error": 0.002, "cells": 6}, "reuss_lower_bound_on_youngs_modulus_gpa": null, "neighbours": {"As": {"As": {"number": 0.037, "median_distance_angstrom": 2.493}, "P": {"number": 0.074, "median_distance_angstrom": 2.388}, "Se": {"number": 2.602, "median_distance_angstrom": 2.424}, "Te": {"number": 0.287, "median_distance_angstrom": 2.661}}, "P": {"As": {"number": 0.148, "median_distance_angstrom": 2.388}, "P": {"number": 0.296, "median_distance_angstrom": 2.255}, "Se": {"number": 2.87, "median_distance_angstrom": 2.277}, "Te": {"number": 0.093, "median_distance_angstrom": 2.548}}, "Se": {"As": {"number": 0.901, "median_distance_angstrom": 2.424}, "P": {"number": 0.497, "median_distance_angstrom": 2.277}, "Se": {"number": 0.09, "median_distance_angstrom": 2.363}, "Te": {"number": 0.436, "median_distance_angstrom": 2.58}}, "Te": {"As": {"number": 0.246, "median_distance_angstrom": 2.661}, "P": {"number": 0.04, "median_distance_angstrom": 2.548}, "Se": {"number": 1.079, "median_distance_angstrom": 2.58}, "Te": {"number": 0.794, "median_distance_angstrom": 2.805}}}, "spectrum": {"note": "Near and below the gap it includes the defect states that so fast a quench leaves. There one cell's transition can dominate, and so coarse a mesh can exaggerate it. Points that those lowest transitions dominate are left out.", "photon_energy_ev": [0.2, 1.2, 1.7, 2.2, 2.7, 3.2, 3.7, 4.2], "epsilon_2": [0.0, 1.009, 2.831, 6.323, 9.582, 11.014, 10.799, 9.772]}, "each_cells_hse06_gap_between_levels_at_gamma_ev": [0.504, 1.24, 0.619, 1.316, null, 0.721], "hse06_shift_of_the_spectrum_ev": 0.413, "each_cells_refractive_index": [3.166, 3.04, null, 3.063, 3.137, 2.993], "notes_on_the_results": {"why_null": "Values of refractive_index and each_cells_refractive_index that aren't known to be sound are left out. Values of youngs_modulus_gpa and reuss_lower_bound_on_youngs_modulus_gpa that aren't known to be sound are left out.", "remarks": ["Cell 1 gave no response to a field. As VASP had left it, its gap in r²SCAN is under 0.25 eV, which is too narrow for a finite field.", "Cell 3 gave no response to a field. As VASP had left it, its gap in r²SCAN is under 0.25 eV on the spectrum's finer mesh, which is too narrow for a finite field, and its response is left out.", "HSE06's highest filled and lowest empty levels at Γ may be a defect's.", "HSE06's shift is how much further apart it puts the six levels on each side of the gap, on average, than r²SCAN does.", "Tauc's line is fitted to the cells' mean r²SCAN spectrum of independent electrons, raised by HSE06's shift, where α is 100,000 to 400,000 cm⁻¹.", "The cells that have a spectrum have a mean density of 4.596 g/cm³."]}, "run_times": ["melt and quench on a learned NEP in LAMMPS, and an anneal on PET-MAD-S 1.6, 6 runs (96 to 104 atoms): 1,105 to 1,233 s each on 4 vCPUs (AMD EPYC).", "r²SCAN+rVV10 relaxation in our DFT code, 6 runs (96 to 104 atoms): 71 to 308 s each on 8 vCPUs (AMD EPYC, Intel Xeon).", "r²SCAN optical spectrum and HSE06 levels in our DFT code, 6 runs (96 to 104 atoms): 134 to 327 s each on 16 vCPUs (AMD EPYC, Intel Xeon)."]}